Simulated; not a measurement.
{"formula": "Sn", "space_group": "Fd-3m", "property": "the elastic constants, and the bulk, shear and Young's moduli, in a hybrid", "method": {"name": "small strains in a hybrid, starting from the crystal as relaxed in PBE0", "program": "dft", "run_in": "PBE0", "as_run": ["The DFT code strained the relaxed crystal in PBE0. Its stresses are corrected for a coarse k-mesh by runs of r²SCAN. r²SCAN has next to no gap there, so that correction is rough. With unscreened exchange a metal's shear constants may be further off."], "in_general": "The crystal is strained slightly along each independent direction, in the hybrid that relaxed it and its own magnetic order. Each cell's atoms are relaxed on a coarse k-mesh, and r²SCAN's change of stress on a fine one corrects for that, except in a magnetic or correlated insulator, or where a strain nearly closes r²SCAN's gap. The moduli are Hill's means at 0 K. The DFT code relaxes the crystal and each strained cell's atoms, and gives the stresses. Our own scripts combine them and fit the constants."}, "caution": "Some of these results are doubtful; see the notes after them.", "values": {"bulk_modulus_in_GPa": 45, "shear_modulus_in_GPa": 29, "Young's_modulus_in_GPa": 72}, "structure": {"origin_choice": 2, "cell": {"a": 6.546}, "sites": [["Sn", "8a", 0.125, 0.125, 0.125]], "relaxed_in": "PBE0", "starting_structure": "a measured one from the Crystallography Open Database"}, "notes_on_the_results": {"notes": ["The DFT code strained the relaxed crystal in PBE0. Its stresses are corrected for a coarse k-mesh by runs of r²SCAN. r²SCAN has next to no gap there, so that correction is rough. With unscreened exchange a metal's shear constants may be further off.", "Elastic constants in GPa (atoms relaxed under strains of about 2%): C₁₁ = 72.3, C₁₂ = 31.3, C₄₄ = 37.0.", "A polycrystal, by Hill's mean: bulk modulus 45.0 GPa, shear modulus 29.2 GPa, Young's modulus 72.0 GPa, Poisson's ratio 0.23.", "With 1,000 k-points on the coarse mesh in place of 729, the bulk and shear moduli are 44.9 and 29.0 GPa, and single strains' stiffnesses move by up to 1%.", "Held at the hybrid's lattice and not its own, and with its atoms relaxed, r²SCAN gives a bulk modulus of 44.9 GPa and a shear modulus of 26.0 GPa."], "on_the_method": {"caveats": ["With 1,000 k-points on the coarse mesh in place of 729, the bulk and shear moduli are 44.9 and 29.0 GPa, and single strains' stiffnesses move by up to 1%."]}}, "run_times": {"this_calculation": ["r²SCAN relaxation in a fixed cell for the elastic constants (2 atoms, 18×18×18 k-mesh, 1 step): 12 s on 4 vCPUs (Intel Xeon).", "r²SCAN relaxation in a fixed cell for the elastic constants, 2 runs (2 atoms, 18×18×18 k-mesh, 4 steps): 18 to 30 s each on 16 vCPUs (AMD EPYC).", "PBE0 relaxation in a fixed cell for the elastic constants, 2 runs (2 atoms, 9×9×9 k-mesh): 1.9 min (1 step) and 5.7 min (3 steps) on 16 vCPUs.", "r²SCAN single point for the elastic constants, 6 runs (2 atoms): from 3 s (10×10×10 k-mesh) to 26 s (18×18×18 k-mesh) on 4 vCPUs, summing to 65 s.", "PBE0 single point for the elastic constants, 2 runs (2 atoms, 10×10×10 k-mesh): 84 s to 3.5 min each on 16 vCPUs (Intel Xeon).", "Together these used 3.6 vCPU-hours."]}}